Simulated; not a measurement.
{"formula": "Y3Pd2Ge3", "space_group": "Cmcm", "property": "plasma frequency and Fermi velocity", "method": {"name": "r²SCAN", "program": "The DFT code and BoltzTraP2 26.3.1", "known_error": "In our tests on 28 metals, its plasma frequencies missed the measured ones by 13% in the median and were mostly too high, most of all in the magnets Fe and FeSn, at 1.7 and 2.6 times the measured."}, "notes": ["BoltzTraP2 interpolated the bands from 303 irreducible k-points. The sums over the Fermi surface are at 300 K, without spin–orbit coupling. The plasma frequency is Drude's, unscreened. All electrons are taken to have one mean free path λ, which isn't calculated. Correlations that make electrons heavier are left out."], "values": {"plasma_frequency_eV": 2.65, "rms_fermi_velocity_1e5_m_per_s": 4.45, "resistivity_times_mean_free_path_1e-16_ohm_m2": 33.6, "lowest_plasma_frequency_eV": 1.67, "highest_plasma_frequency_eV": 3.26, "resistivity_times_mean_free_path_along_best_axis_1e-16_ohm_m2": 24.9, "resistivity_times_mean_free_path_along_worst_axis_1e-16_ohm_m2": 73.1}, "structure": {"cell": {"a": 4.316, "b": 10.518, "c": 14.404}, "sites": [["Y", "4c", 0, 0.1342, 0.25], ["Y", "8f", 0, 0.4078, 0.1083], ["Pd", "8f", 0, 0.3007, 0.6009], ["Ge", "4c", 0, 0.8428, 0.25], ["Ge", "8f", 0, 0.1099, 0.0388]], "relaxed_in": "r²SCAN", "starting_structure": "a calculated one from the Alexandria database"}, "ground_state": {"method": "r²SCAN", "program": "dft", "energy_above_hull_meV_per_atom": 5, "magnetic_order": "none"}, "notes_on_the_results": {"notes": ["The plasma frequency is 3.26 eV along a, 2.76 along b and 1.67 along c, with a root mean square of 2.65. On their own k-mesh, these sums have 0.28 states per eV and atom at the Fermi level.", "The resistivity times λ is 24.9 × 10⁻¹⁶ Ω m² along a, 28.1 along b and 73.1 along c, with a harmonic mean of 33.6."]}, "run_times": {"this_property": ["r²SCAN single point with band energies, 5 runs (16 atoms, 180 k-points): from 15 s (bands at 147 k-points) to 71 s (bands at 320 k-points) on 16 vCPUs, summing to 3.9 min.", "BoltzTraP2, band interpolation and Boltzmann transport, 3 runs (16 atoms, 8 bands): from 2 s (60 irreducible k-points) to 3 s (303 irreducible k-points) on 4 vCPUs (AMD EPYC), summing to 7 s.", "Together these used 63 vCPU-minutes."]}}